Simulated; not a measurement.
{"material": "amorphous As₂₆Se₄₁Te₃₃", "nominal_atomic_percent": {"As": 26.0, "Se": 41.0, "Te": 33.0}, "how_its_cells_were_made": "A learned potential (a NEP) cooled 6 melts of about 100 atoms (starting temperature 1200 K) at 0.7 K/ps, under 0.3 GPa, and another, PET-MAD, annealed them. VASP, in r²SCAN+rVV10 without spin, then relaxed each glass's atoms and volume at 0 K. The melts were cooled under a load, which was chosen to bring six trial glasses near their measured densities. So fast a quench leaves more disorder than a real glass has, and the composition may really crystallise or unmix.", "cell": "Number 5 of 5. One cell's values scatter about the glass's.", "atoms_in_the_cell": {"As": 26, "Se": 41, "Te": 33}, "structure": {"method": "A learned potential's quench, last relaxed in r²SCAN+rVV10 by our DFT code.", "cubic_cell_side_angstrom": 14.707, "positions_angstrom": {"As": [[7.0, 11.4, 14.59], [6.88, 4.0, 9.15], [11.76, 12.06, 14.64], [6.91, 5.55, 12.4], [7.16, 1.55, 6.1], [4.48, 4.12, 6.75], [13.47, 4.34, 4.9], [3.84, 8.76, 0.62], [12.35, 5.01, 11.25], [3.31, 0.99, 3.11], [4.82, 11.44, 8.86], [10.32, 2.01, 2.36], [12.37, 10.17, 2.85], [9.94, 3.2, 13.48], [4.43, 11.82, 12.37], [13.23, 7.93, 5.48], [3.84, 7.7, 9.31], [2.15, 2.92, 0.68], [3.54, 13.33, 5.78], [14.49, 4.19, 8.47], [0.33, 8.53, 1.34], [9.47, 5.42, 3.14], [11.35, 13.98, 11.55], [9.02, 1.21, 9.5], [11.98, 7.75, 3.36], [0.4, 7.82, 8.45]], "Se": [[2.02, 9.27, 9.43], [11.58, 11.66, 12.24], [3.25, 0.58, 11.09], [10.08, 13.67, 9.52], [6.68, 11.95, 7.36], [2.39, 7.41, 1.97], [11.38, 4.21, 2.32], [5.72, 12.83, 10.61], [9.36, 6.58, 1.02], [11.31, 2.82, 11.49], [12.09, 9.72, 0.46], [2.02, 3.03, 3.14], [2.78, 0.6, 0.76], [6.8, 4.76, 6.76], [13.9, 11.61, 9.74], [4.02, 7.3, 6.91], [5.58, 13.23, 13.95], [12.88, 13.12, 4.29], [6.92, 0.74, 8.37], [7.81, 10.86, 12.34], [12.48, 2.15, 5.13], [4.49, 3.66, 9.16], [1.79, 14.2, 4.32], [5.76, 6.2, 2.33], [10.97, 1.47, 0.08], [4.79, 1.84, 5.86], [1.26, 2.43, 9.3], [13.68, 6.65, 2.09], [1.09, 10.36, 13.06], [2.88, 10.95, 0.88], [0.76, 4.1, 6.26], [10.25, 5.93, 10.36], [14.49, 2.83, 0.22], [0.04, 10.05, 3.21], [12.34, 5.81, 13.49], [2.62, 2.41, 12.44], [5.52, 9.34, 9.85], [6.89, 6.26, 10.11], [1.26, 5.84, 9.49], [8.19, 1.61, 13.13], [10.06, 2.4, 7.72]], "Te": [[14.15, 13.16, 0.23], [13.37, 0.01, 2.35], [12.56, 1.33, 7.55], [7.06, 13.84, 4.81], [12.0, 5.81, 6.53], [7.97, 3.21, 2.74], [9.27, 8.52, 4.91], [14.11, 11.52, 7.19], [13.89, 8.94, 12.06], [8.99, 10.91, 3.44], [0.97, 1.1, 7.06], [4.35, 5.67, 13.18], [7.8, 8.37, 7.26], [2.72, 10.83, 5.86], [5.77, 4.34, 0.6], [0.03, 2.5, 12.32], [7.27, 8.01, 1.28], [4.85, 9.83, 4.38], [8.72, 8.51, 12.85], [10.56, 8.4, 10.68], [13.8, 14.09, 10.45], [6.27, 2.94, 12.02], [4.79, 11.75, 2.44], [0.12, 6.6, 13.3], [10.29, 13.1, 4.67], [11.88, 9.97, 6.48], [6.96, 0.14, 2.19], [8.77, 13.18, 0.92], [1.59, 7.67, 6.05], [8.61, 10.69, 8.45], [2.26, 13.53, 8.08], [2.89, 8.38, 12.89], [2.18, 13.13, 12.0]]}}, "density": {"method": "The volume that VASP's r²SCAN+rVV10 gave after the learned potential's quench.", "known_error": "It was about 4% under the measured density in 32 chalcogenide glasses and films.", "g_per_cm3": 4.9}, "thermal_conductivity": {"method": "Calculated by the harmonic theory of Allen and Feldman, in r²SCAN+rVV10 without spin, by our plane-wave PAW DFT code. That relaxed the cell's atoms again at its volume, to 0.003 eV/Å, and found its force constants by perturbation theory, at 300 eV and Γ. They were interpolated to 4×4×4 wavevectors, with the long-ranged forces of the Born charges. A mode's diffusivity sums its couplings to the others by the heat flux, and we gave that sum's delta function a Gaussian's standard deviation of 0.32 meV, which is four spacings of the lower half of the modes. The modes have Bose–Einstein statistics, and the structure is frozen at every temperature. Anharmonicity, the long free paths of sound waves, any electrons' heat and a film's interfaces are left out.", "known_error": "It usually reads low, and it failed its check on changes. For about 35 chalcogenide glasses and films at room temperature, it gave a median of about 0.75 of the measured value, and 0.6 to 1.15 for eight in ten. Most bulk selenides read about 0.7, as did Ge₂Sb₂Te₅, the best-measured film, while one laboratory's films and two Te-rich glasses mostly read high. It followed the changes among bulk Ge–Ga–Se glasses, but among like tellurides it did worse than assuming none. Other temperatures are unchecked, and many such glasses soften or crystallise below 600 K.", "cautions": ["Some of these results are doubtful; see the notes after them."], "at_300_k_w_per_m_k": 0.135, "along_x_y_and_z_at_300_k_w_per_m_k": [0.123, 0.135, 0.148], "by_temperature_w_per_m_k": {"100 K": 0.127, "150 K": 0.132, "200 K": 0.134, "250 K": 0.135, "300 K": 0.135, "400 K": 0.136, "500 K": 0.136, "600 K": 0.136}, "notes_on_the_results": {"cautions": ["In this cell, some interpolated modes away from Γ are imaginary, and are left out."]}}, "dielectric_response": {"method": "Perturbation theory in r²SCAN+rVV10 by our DFT code, on one shifted k-point, with the ions' part from the harmonic modes at Γ. One soft mode can dominate that part in a cell.", "known_error": "These weren't checked against measurements, and defect levels in a quenched cell's gap can inflate them. In 99 chalcogenide cells the electronic constant was a median 6% above that of a method in VASP, and the static one 9%. In this cell, the program warned that the k-points may be too few for this response.", "electronic_dielectric_constant": 11.1, "static_dielectric_constant": 17.7, "mean_born_charges_e": {"As": 1.67, "Se": -1.3, "Te": 0.3}}, "notes_on_the_results": {"remarks": ["One melt gave no relaxation. The relaxation stalled."]}, "run_times": ["r²SCAN+rVV10 relaxation, perturbation theory with a field and Allen–Feldman sums in our DFT code (100 atoms): 1,329 s on 16 vCPUs (AMD EPYC)."]}